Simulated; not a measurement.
{"formula": "Ba3O2S", "space_group": "P-3m1", "property": "electronic permittivity and Born charges", "method": {"name": "HSE06 perturbation theory, with the ions held, on the structure from r²SCAN", "program": "dft", "known_error": "In our tests of HSE06 on 19 crystals without moments, the electronic permittivity was typically 2% from the measured one, and at worst 35% too low."}, "notes": ["The indices and the reflectance, at normal incidence, hold well below the gap and above the vibrations, and the polarisability is by Clausius and Mossotti's relation. A single permittivity is a mean over directions, and the single index and the reflectance follow from the mean electronic permittivity. The principal indices are listed lowest first, and the birefringence is their spread.", "Tensors have x along a and y in the plane of a and b, and a Born tensor is that of the atom at its site's listed position, with a row for each direction of the field. An element's sites are numbered in the structure's order.", "The structure's stability wasn't tested in HSE06.", "The remaining notes are on the crystal's structure and ground state.", "The gap in r²SCAN is typically 20 to 30% too narrow, by our tests."], "caution": "Some of these results are doubtful; see the notes after them.", "structure": {"cell": {"a": 4.107, "c": 10.147}, "sites": [["Ba", "1a", 0, 0, 0], ["Ba", "2d", "1/3", "2/3", 0.3024], ["O", "2d", "1/3", "2/3", 0.8487], ["S", "1b", 0, 0, 0.5]], "relaxed_in": "r²SCAN", "starting_structure": "a calculated one from the Open Quantum Materials Database"}, "values": {"electronic_permittivity": 4.03, "refractive_index": 2.01, "principal_refractive_indices": [2.007, 2.007, 2.008], "birefringence": 0.001, "reflectance_below_the_gap": 0.112, "electronic_polarisability_Å3_per_formula_unit": 17.8, "electronic_permittivity_tensor": [[4.03, 0, 0], [0, 4.03, 0], [0, 0, 4.03]], "born_charges_e": [{"site": "Ba1", "mean": 2.74, "tensor": [[2.71, 0, 0], [0, 2.71, 0], [0, 0, 2.81]]}, {"site": "Ba2", "mean": 2.61, "tensor": [[2.6, 0, 0], [0, 2.6, 0], [0, 0, 2.62]]}, {"site": "O", "mean": -2.76, "tensor": [[-2.74, 0, 0], [0, -2.74, 0], [0, 0, -2.81]]}, {"site": "S", "mean": -2.43, "tensor": [[-2.43, 0, 0], [0, -2.43, 0], [0, 0, -2.45]]}]}, "ground_state": {"method": "r²SCAN", "program": "dft", "energy_above_hull_meV_per_atom": 76, "magnetic_order": "none"}, "notes_on_the_results": {"notes": ["Those differ slightly, which adds to the error of any difference between the runs, and can by itself fail a check.", "The field's k-mesh was a little too coarse. So HSE06's response is corrected by two thirds of the change that r²SCAN shows from that mesh to a converged one, since HSE06's electronic permittivity changed by about that share in our tests. Uncorrected, the mean electronic permittivity is 3.98."]}, "run_times": {"this_property": ["HSE06 single point (6 atoms, 36 k-points): 5 s on 16 vCPUs (Intel Xeon).", "HSE06 DFPT permittivity and Born charges with their ground state (6 atoms, 36 k-points): 78 s on 16 vCPUs (Intel Xeon).", "r²SCAN DFPT permittivity and Born charges with their ground state (6 atoms, 36 k-points): 38 s on 4 vCPUs (Intel Xeon).", "r²SCAN DFPT permittivity and Born charges with their ground state (6 atoms, 144 k-points, further k-points of its own for the field's response): 14 s on 16 vCPUs (Intel Xeon).", "Together these used 28 vCPU-minutes."]}}